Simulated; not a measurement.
{"formula": "Zr3Ru4Sb", "space_group": "R-3m", "property": "surface energy and work function", "of": {"face": "(1 0 -1 1)", "terminations": ["Sb, with Ru at 0.49 Å beneath it as cut", "Ru, with Zr at 0.49 Å, Ru at 0.98 Å, Zr at 1.46 Å, Ru at 1.94 Å and Zr at 2.43 Å beneath it as cut"]}, "method": {"name": "r²SCAN on a slab", "program": "dft", "known_error": "In our r²SCAN tests on four faces of Fe and Ni, work functions were 0.25 to 1.0 eV too low, and Fe's mean surface energy matched measurement; other magnets' are untested."}, "notes": ["The slab was started in the crystal's magnetic order, and no other was tried at the face.", "The surface stress is rough: in our test on one face of a metal, it went from 0.8 to 1.9 N/m with the mesh and the thickness.", "The moments are sizes, for each element's outermost atoms, however deep those lie. Each is within a sphere whose radius is about 0.4 of its atom's shortest bond, so a change in that bond at the face changes the value by that alone.", "The cut breaks 22.8 Zr–Ru (2.77 to 2.82 Å), 14.3 Ru–Ru (3.23 to 3.30 Å), 11.4 Ru–Sb (2.82 to 2.84 Å), 8.6 Zr–Sb (3.22 Å) and 5.7 Zr–Zr (3.27 Å) bonds per nm², for the two new faces together.", "The slab's two sides differ, so its energy and stress are their means, and any pair of numbers is in the order of the terminations.", "The slab is bare and stoichiometric. A learned potential (PET-OMat) chose its cut and starting positions, from which r²SCAN relaxed it, with its middle held. A reconstruction may have been missed, and no other thickness was tried.", "The values leave out spin–orbit coupling.", "The remaining notes are on the crystal's structure and ground state.", "The magnetic orders were compared without spin–orbit coupling, which is strong on Ru, and can change which is lowest."], "caution": "The crystal's structure or ground state is in some doubt; see the notes after the results.", "values": {"mean_surface_energy_J_per_m2": 1.93, "work_function_eV": [4.13, 3.56], "mean_tensile_surface_stress_averaged_over_directions_N_per_m": 2.5, "outer_atoms_move_out_from_slab_middle_A": [{"Sb": -0.12}, {"Ru": -0.29}], "moment_within_spheres_of_topmost_atoms_μB": [{"Ru": 0.0}, {"Ru": 0.07}], "their_moment_within_spheres_in_the_crystal_μB": [{"Ru": 0.23}, {"Ru": 0.23}]}, "structure": {"cell": {"a": 4.574, "c": 22.631}, "sites": [["Zr", "3a", 0, 0, 0], ["Zr", "6c", 0, 0, 0.2479], ["Ru", "6c", 0, 0, 0.123], ["Ru", "6c", 0, 0, 0.3744], ["Sb", "3b", 0, 0, 0.5]], "relaxed_in": "r²SCAN", "starting_structure": "a guess, made by putting other elements into another crystal's structure, and relaxing or resizing it with learned potentials", "slab": {"atoms": 24, "thickness_A": 11.7, "surface_cell": {"a": 4.57, "b": 7.99, "gamma": 106.6}}}, "ground_state": {"method": "r²SCAN", "program": "dft", "energy_above_hull_meV_per_atom": 57, "magnetic_order": "ferromagnetic"}, "notes_on_the_results": {"notes": ["Another cut of this face gives 1.88 J/m².", "The remaining notes are on the crystal's structure and ground state.", "DFT often gives a metal weak moments that the real one lacks, so this one's may not be real."]}, "run_times": {"this_property": ["The learned potential PET-OMat, first guess at the structure, which DFT may not use (8 atoms): 8 s on 4 vCPUs (AMD EPYC).", "The learned potential PET-OMat, screening and relaxations of candidate slabs, 3 runs (at most 96 atoms): from 46 s (1 face) to 3.0 min (15 faces) on 16 vCPUs, summing to 4.6 min.", "r²SCAN relaxation in a fixed cell, 9 runs (spin-polarised, cell with vacuum): from 23 s (16 atoms, 64 k-points, 5 steps) to 7.4 min (48 atoms, 20 k-points, 5 steps) on 16 vCPUs, summing to 28 min.", "r²SCAN single point, 14 runs: from 22 s (24 atoms, 84 k-points, cell with vacuum) to 5.9 min (24 atoms, 84 k-points, spin-polarised, cell with vacuum) on 16 vCPUs, summing to 28 min.", "Together these used 16 vCPU-hours.", "These runs were for 6 cuts of its faces together."]}}